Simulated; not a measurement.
{"formula": "Ta6Mo3Fe", "space_group": "P2_1/m", "property": "orbital make-up of the electronic states", "method": {"name": "r²SCAN, with Löwdin's projections of the states", "program": "our DFT code", "known_error": "In our tests on 61 crystals, our DFT code and VASP agreed within 0.05 eV on a centre and 1 point on a share nine times in ten, but another choice of orbitals often changes a share by 10 to 60% of itself, and typically moves a centre by 0.1 eV, or by 0.3 for an early metal's d and 0.7 for a metal's p."}, "notes": ["Our DFT code projects the states on free atoms' orbitals, made orthogonal by Löwdin's method, and our own script averages over energy, so counts and shares are approximate.", "A shell's centre is the mean energy of the middle 80% of its filled states, over all its element's atoms, and its marks are the means around their 10% and 90% points. Its count includes its share of the bonds, so a formally empty shell has one too.", "Energies are from the Fermi level, and states are counted down to −12 eV, or −17 for Ta 5d and Mo 4d. A shell may have gaps between its marks, so its centre is a mean and needn't be a level. Weight in a distant band can pull a mark far out, and the centre too.", "Densities of states are of both spins, and are converged to about 5%, except beside narrow peaks and in dips. Those at the Fermi level are averaged over about 0.1 eV, so beside a steep edge they take in its tail.", "The rest of the states lies in shells that aren't named, such as most elements' outer s, or in no orbital, as between the atoms. Most metals' empty p shells aren't projected on, so their neighbours' counts and shares take in part of that weight.", "These states are calculated without spin–orbit coupling, which would split Ta 5d.", "The remaining notes are on the crystal's structure and ground state.", "r²SCAN puts the magnetic metals Cr, Fe and Co too low in energy beside many of their compounds, so one that has been made can seem unstable, most of all where that element is among its competing phases.", "r²SCAN can give a metal moments that are too large, or that the real one lacks, and can choose the wrong order."], "values": {"filled_shells": {"Ta 5d": {"electrons_per_atom": 4.0, "centre_eV": -2.1, "lower_mark_eV": -4.1, "upper_mark_eV": -0.5}, "Mo 4d": {"electrons_per_atom": 5.3, "centre_eV": -2.1, "lower_mark_eV": -4.0, "upper_mark_eV": -0.6}, "Fe 3d": {"electrons_per_atom": 6.8, "centre_eV": -2.05, "lower_mark_eV": -3.6, "upper_mark_eV": -0.6}}, "states_at_the_fermi_level_per_eV_per_atom": 0.64, "mean_states_per_eV_per_atom_in_ranges_from_the_fermi_level": {"−1.5 to 0 eV": 1.25, "−0.3 to 0 eV": 0.84, "0 to 0.3 eV": 0.6, "0 to 1.5 eV": 0.51}, "shares_at_the_fermi_level_percent": {"Ta 5d": 49, "Mo 4d": 24, "Fe 3d": 11, "the rest": 16}, "states_at_the_fermi_level_per_eV_per_atom_of_its_element": {"Ta 5d": 0.53, "Mo 4d": 0.5, "Fe 3d": 0.7}}, "structure": {"cell": {"a": 7.833, "b": 4.552, "c": 9.633, "beta": 106.17}, "sites": [["Ta", "2e", 0.0434, 0.25, 0.3982], ["Ta", "2e", 0.2578, 0.25, 0.9972], ["Ta", "2e", 0.3492, 0.25, 0.2975], ["Ta", "2e", 0.4463, 0.25, 0.6041], ["Ta", "2e", 0.6474, 0.25, 0.1912], ["Ta", "2e", 0.8564, 0.25, 0.8062], ["Mo", "2e", 0.1543, 0.25, 0.7028], ["Mo", "2e", 0.7459, 0.25, 0.5003], ["Mo", "2e", 0.9487, 0.25, 0.0993], ["Fe", "2e", 0.5519, 0.25, 0.8991]], "relaxed_in": "r²SCAN", "starting_structure": "a calculated one from the Alexandria database"}, "ground_state": {"method": "r²SCAN", "program": "our DFT code", "energy_above_hull_meV_per_atom": 60, "magnetic_order": "antiferromagnetic"}, "notes_on_the_results": {"notes": ["Within 1.5 eV of the Fermi level the density of states, per eV and atom and averaged over about 0.1 eV, is highest (1.47) at −0.90 eV. It stays above half of that from −2.63 to −0.08 eV, which reaches beyond those 1.5 eV. Within 1.5 eV of the Fermi level it is lowest (0.30) at +1.20 eV."]}, "run_times": {"this_property": ["Our DFT code, r²SCAN single point with density of states (40 atoms, 96 k-points, 525-point k-mesh for the density of states, spin-polarised): 18 min on 16 vCPUs (Intel Xeon)."]}}